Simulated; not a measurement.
{"formula": "Sc5TiAl4", "space_group": "P4/mmm", "property": "relaxed structure and formation energy", "method": {"name": "r²SCAN", "program": "dft", "known_error": "On alloys and other crystals with few anions or none in our tests, it missed measured formation enthalpies by 0.05 eV per atom and volumes by 1.5% on average. Its competing phases and elements may have used any of our builds. Put on one zero, their energies agreed within 0.13 meV per atom in nine of ten, but about one magnetic run in fifty ended in another state."}, "notes": ["The hull is built from a list of measured and predicted phases of these elements, in the same method. Most of those were relaxed by a learned potential and then loosely by DFT, which in a few left the potential's cell as it was.", "In our tests the cohesive energies of 22 transition metals missed by 0.4 eV per atom on average, and a compound carries its elements' errors in proportion.", "The states at the Fermi level are averaged over about 0.1 eV.", "A label such as Sc1 counts that element's sites, in the structure's order.", "The formation energy is relative to hcp Sc (ferromagnetic in r²SCAN, unlike the real metal; the moments lower that metal by about 40 meV per Sc atom), ω-Ti (lower in r²SCAN than its usual form) and fcc Al.", "Our list of phases has no other structure of this formula, so none was compared."], "caution": "Some of these results are doubtful; see the notes after them.", "structure": {"cell": {"a": 3.36, "c": 17.388}, "sites": [["Sc", "1a", 0, 0, 0], ["Sc", "2g", 0, 0, 0.1953], ["Sc", "2g", 0, 0, 0.3929], ["Ti", "1d", 0.5, 0.5, 0.5], ["Al", "2h", 0.5, 0.5, 0.0975], ["Al", "2h", 0.5, 0.5, 0.2948]], "relaxed_in": "r²SCAN", "before_relaxation": {"source": "a calculated one from the Alexandria database", "space_group": "P4/mmm", "cell": {"a": 3.206, "c": 19.094}, "sites": [["Sc", "1a", 0, 0, 0], ["Sc", "2g", 0, 0, 0.1981], ["Sc", "2g", 0, 0, 0.3955], ["Ti", "1d", 0.5, 0.5, 0.5], ["Al", "2h", 0.5, 0.5, 0.0992], ["Al", "2h", 0.5, 0.5, 0.2968]]}}, "values": {"formation_energy_eV_per_atom": -0.374, "energy_above_hull_meV_per_atom": 40, "cohesive_energy_eV_per_atom": 4.29, "band_gap_eV": 0.0, "states_at_fermi_level_per_eV_per_atom": 0.48, "unenhanced_sommerfeld_coefficient_mJ_per_K2_per_mol_of_atoms": 1.14, "density_g_per_cm3": 3.22, "volume_Å3_per_atom": 19.63, "magnetic_order": "antiferromagnetic", "kind_of_order_is_decided_in_this_method": true, "net_moment_μB_per_formula_unit": 0.0, "dimensions_of_bonding": 3, "is_polar": false, "nearest_neighbours_Å": {"Sc–Al": 2.92, "Sc–Ti": 3.02}, "neighbours": {"Sc1": "8 Al at 2.92 Å and 6 Sc (4 at 3.36 and 2 at 3.40 Å)", "Sc2": "8 Al (4 at 2.92 and 4 at 2.94 Å) and 6 Sc (4 at 3.36, 1 at 3.40 and 1 at 3.44 Å)", "Sc3": "4 Al at 2.92 Å, 4 Ti at 3.02 Å and 5 Sc (4 at 3.36 and 1 at 3.44 Å)", "Ti": "8 Sc at 3.02 Å and 4 Ti at 3.36 Å", "Al1": "8 Sc at 2.92 Å [cube]", "Al2": "8 Sc (4 at 2.92 and 4 at 2.94 Å)"}, "shortest_distances_of_other_pairs_Å": {"Al–Al": 3.36, "Ti–Al": 3.57}, "lowest_mixture_of_other_formulas": [{"formula": "ScAl", "space_group": "Pbam", "share_of_atoms": 0.467, "formation_energy_eV_per_atom": -0.479, "structure_is_from": "OQMD"}, {"formula": "Sc2Al", "space_group": "P6_3/mmc", "share_of_atoms": 0.4, "formation_energy_eV_per_atom": -0.376, "structure_is_from": "the Materials Project"}, {"formula": "Ti3Al", "space_group": "P6_3/mmc", "share_of_atoms": 0.133, "formation_energy_eV_per_atom": -0.296, "structure_is_from": "the Materials Project"}], "energy_above_that_mixture_meV_per_atom": 40}, "notes_on_the_results": {"notes": ["DFT reaches this structure both by itself and after a learned potential has taken the relaxation's first steps. No distortion of lower symmetry was looked for, except any that an order of spins or orbitals brings, so the crystal may be unstable against one.", "Only some starts reach its moments, and DFT often gives such a metal moments that the real one lacks, so this one's may not be real."]}, "run_times": {"relaxation_and_ground_state": ["The learned potential PET-MAD, first guess at the structure, which DFT may not use (10 atoms): 10 s on 4 vCPUs (AMD EPYC).", "r²SCAN single point, 32 runs: from 8 s (10 atoms, 162 k-points, light settings) to 59 s (10 atoms, 196 k-points, spin-polarised, light settings) on 4 vCPUs (AMD EPYC), summing to 11 min.", "r²SCAN single point, 19 runs (spin-polarised): from 10 s (20 atoms, 98 k-points, light settings) to 24 s (20 atoms, 128 k-points, light settings) on 16 vCPUs, summing to 5.0 min.", "r²SCAN relaxation, 12 runs (spin-polarised): from 14 s (10 atoms, 196 k-points, 4 steps) to 37 s (20 atoms, 98 k-points, 9 steps) on 16 vCPUs (AMD EPYC), summing to 4.2 min.", "r²SCAN relaxation (10 atoms, 72 k-points, spin-polarised, 4 steps): 30 s on 4 vCPUs (AMD EPYC).", "r²SCAN single point with band energies (20 atoms, 256 k-points, bands at 70 k-points, spin-polarised): 34 s on 16 vCPUs (AMD EPYC).", "Together these used 3.4 vCPU-hours."]}}